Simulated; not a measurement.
{"formula": "RhPd2Pt", "space_group": "P4/mmm", "property": "orbital make-up of the electronic states", "method": {"name": "r²SCAN, with Löwdin's projections of the states", "program": "our DFT code", "known_error": "In our tests on 61 crystals, our DFT code and VASP agreed within 0.05 eV on a centre and 1 point on a share nine times in ten, but another choice of orbitals often changes a share by 10 to 60% of itself, and typically moves a centre by 0.1 eV, or by 0.3 for an early metal's d and 0.7 for a metal's p."}, "notes": ["Our DFT code projects the states on free atoms' orbitals, made orthogonal by Löwdin's method, and our own script averages over energy, so counts and shares are approximate.", "A shell's centre is the mean energy of the middle 80% of its filled states, over all its element's atoms, and its marks are the means around their 10% and 90% points. Its count includes its share of the bonds, so a formally empty shell has one too.", "Energies are from the Fermi level, and states are counted down to −12 eV. A shell may have gaps between its marks, so its centre is a mean and needn't be a level. Weight in a distant band can pull a mark far out, and the centre too.", "Densities of states are of both spins, and are converged to about 5%, except beside narrow peaks and in dips. Those at the Fermi level are averaged over about 0.1 eV, so beside a steep edge they take in its tail.", "The rest of the states lies in shells that aren't named, such as most elements' outer s, or in no orbital, as between the atoms. Most metals' empty p shells aren't projected on, so their neighbours' counts and shares take in part of that weight.", "These states are calculated without spin–orbit coupling, which would split Pt 5d.", "The remaining notes are on the crystal's structure and ground state.", "The magnetic orders were compared without spin–orbit coupling, which is strong on Rh, and can change which is lowest.", "r²SCAN can give a metal moments that are too large, or that the real one lacks, and can choose the wrong order."], "values": {"filled_shells": {"Rh 4d": {"electrons_per_atom": 8.2, "centre_eV": -2.42, "lower_mark_eV": -5.1, "upper_mark_eV": -0.4}, "Pd 4d": {"electrons_per_atom": 9.2, "centre_eV": -3.0, "lower_mark_eV": -5.3, "upper_mark_eV": -0.7}, "Pt 5d": {"electrons_per_atom": 8.9, "centre_eV": -3.27, "lower_mark_eV": -5.4, "upper_mark_eV": -0.7}}, "states_at_the_fermi_level_per_eV_per_atom": 1.3, "mean_states_per_eV_per_atom_in_ranges_from_the_fermi_level": {"−1.5 to 0 eV": 1.48, "−0.3 to 0 eV": 1.5, "0 to 0.3 eV": 1.08, "0 to 1.5 eV": 0.66}, "shares_at_the_fermi_level_percent": {"Pd 4d": 39, "Rh 4d": 34, "Pt 5d": 22, "the rest": 5}, "states_at_the_fermi_level_per_eV_per_atom_of_its_element": {"Rh 4d": 1.76, "Pd 4d": 1.02, "Pt 5d": 1.15}}, "structure": {"cell": {"a": 3.876, "c": 3.946}, "sites": [["Rh", "1a", 0, 0, 0], ["Pd", "2e", 0, 0.5, 0.5], ["Pt", "1c", 0.5, 0.5, 0]], "relaxed_in": "r²SCAN", "starting_structure": "a calculated one from the Alexandria database"}, "ground_state": {"method": "r²SCAN", "program": "our DFT code", "energy_above_hull_meV_per_atom": 60, "magnetic_order": "ferromagnetic"}, "notes_on_the_results": {"notes": ["Within 1.5 eV of the Fermi level the density of states, per eV and atom and averaged over about 0.1 eV, is highest (1.78) at −0.45 eV. Within 1.5 eV of the Fermi level it is lowest (0.27) at the upper end of that range."]}, "run_times": {"this_property": ["Our DFT code, r²SCAN single point with density of states (4 atoms, 9×9×9 k-mesh, 17×17×17 k-mesh for the density of states, spin-polarised): 76 s on 4 vCPUs (Intel Xeon).", "Our DFT code, r²SCAN single point with density of states (4 atoms, 14×14×14 k-mesh, 17×17×17 k-mesh for the density of states, spin-polarised): 78 s on 16 vCPUs (Intel Xeon).", "Together these used 26 vCPU-minutes."]}}